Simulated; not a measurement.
{"formula": "GdAl2", "space_group": "Fd-3m", "property": "relaxed structure and formation energy", "method": {"name": "r²SCAN", "program": "dft", "known_error": "On alloys and other crystals with few anions or none in our tests, it missed measured formation enthalpies by 0.05 eV per atom and volumes by 1.5% on average. Its competing phases and elements may have used one too. Put on one zero, their energies agreed within 0.13 meV per atom in nine of ten, but about one magnetic run in fifty ended in another state."}, "notes": ["A learned potential took the relaxation's first steps, and DFT finished it. No distortion of lower symmetry was looked for, except any that an order of spins or orbitals brings, so the crystal may be unstable against one.", "The hull is built from a list of measured and predicted phases of these elements, in the same method. Most of those were relaxed by a learned potential and then loosely by DFT, which in a few left the potential's cell as it was.", "The states at the Fermi level are averaged over about 0.1 eV.", "The formation energy is relative to ferromagnetic hcp Gd and fcc Al.", "r²SCAN can choose the wrong magnetic order in a metal."], "structure": {"origin_choice": 2, "cell": {"a": 7.889}, "sites": [["Gd", "8a", 0.125, 0.125, 0.125], ["Al", "16d", 0.5, 0.5, 0.5]], "relaxed_in": "r²SCAN", "before_relaxation": {"source": "a calculated one from the Materials Project", "space_group": "Fd-3m", "origin_choice": 2, "cell": {"a": 7.884}, "sites": [["Gd", "8a", 0.125, 0.125, 0.125], ["Al", "16d", 0.5, 0.5, 0.5]]}}, "values": {"formation_energy_eV_per_atom": -0.569, "energy_above_hull_meV_per_atom": 0, "cohesive_energy_eV_per_atom": 4.3, "band_gap_eV": 0.0, "states_at_fermi_level_per_eV_per_atom": 0.34, "unenhanced_sommerfeld_coefficient_mJ_per_K2_per_mol_of_atoms": 0.8, "density_g_per_cm3": 5.72, "volume_Å3_per_atom": 20.46, "magnetic_order": "ferromagnetic", "kind_of_order_is_decided_in_this_method": true, "net_moment_μB_per_formula_unit": 7.57, "dimensions_of_bonding": 3, "is_polar": false, "nearest_neighbours_Å": {"Al–Al": 2.79, "Gd–Al": 3.27}, "neighbours": {"Gd": "12 Al at 3.27 Å and 4 Gd at 3.42 Å", "Al": "6 Al at 2.79 Å and 6 Gd at 3.27 Å [icosahedron]"}, "lowest_mixture_of_other_formulas": [{"formula": "Gd2Al3", "space_group": "Fdd2", "share_of_atoms": 0.556, "formation_energy_eV_per_atom": -0.476, "structure_is_from": "Alexandria"}, {"formula": "GdAl3", "space_group": "P6_3/mmc", "share_of_atoms": 0.444, "formation_energy_eV_per_atom": -0.454, "structure_is_from": "the Materials Project"}], "energy_above_that_mixture_meV_per_atom": -102}, "measured": ["The measured magnetic order is ferromagnetic, at low temperature (quoted by Ebrahimi-Jaberi and Jalali-Asadabadi, Scientific Reports, 2025).", "The measured Curie temperature is about 170 K (quoted by Ebrahimi-Jaberi and Jalali-Asadabadi, Scientific Reports, 2025).", "The measured melting point is 1798 K, from the phase diagram (assessed by the Alloy Phase Diagram Program).", "A real order can be non-collinear, or repeat over a longer distance than any of the few arrangements that are calculated.", "Measured: density 5.689 g/cm³ (X-ray density).", "Measured: saturation moment per atom 2.37 μB (MgCu2 type, single crystal, 4.2 K, induction magnetometry).", "Measured: saturation moment per atom 2.37 μB.", "Measured: saturation moment per atom 2.37 μB (printed per Gd atom)."], "notes_on_the_results": {"notes": ["Learned potentials relaxed some other structures of this formula and put them higher, and DFT didn't calculate them. The nearest is in space group P6/mmm, and is estimated to lie about 65 meV per atom higher.", "The relaxed crystal is itself among the listed phases, one from the Materials Project, and the Materials Project or the COD lists a sample in its space group."]}, "run_times": {"relaxation_and_ground_state": ["r²SCAN single point, 7 runs (6 atoms, spin-polarised): from 9 s (432 k-points, light settings) to 21 s (1,024 k-points) on 4 vCPUs (AMD EPYC), summing to 90 s.", "r²SCAN single point, 6 runs (spin-polarised): from 4 s (12 atoms, 256 k-points, light settings) to 34 s (24 atoms, 256 k-points) on 16 vCPUs, summing to 70 s.", "r²SCAN relaxation (6 atoms, 7×7×7 k-mesh, spin-polarised, 4 steps): 17 s on 4 vCPUs (AMD EPYC).", "r²SCAN relaxation, 2 runs (spin-polarised): 8 s (12 atoms, 196 k-points, 5 steps) and 18 s (24 atoms, 90 k-points, 4 steps) on 16 vCPUs (AMD EPYC).", "r²SCAN single point with band energies (6 atoms, 1,024 k-points, bands at 72 k-points, spin-polarised): 33 s on 4 vCPUs (AMD EPYC).", "Together these used 35 vCPU-minutes."]}}